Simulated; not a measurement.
{"material": "Cu(001) on MgTiO₃(10−14) (ilmenite structure)", "family": "metal films on oxides and halides", "design": {"metal": "Cu(001)", "substrate": "MgTiO3(10-14)"}, "interface": "Cu(001) on MgTiO₃(10−14) (ilmenite structure)", "metal_structure": "fcc", "model": "A clean film on a clean face, at 0 K. It is strained to a common cell with at least six of its atoms to a layer, and never to a smaller one or a multiple of that, even where the two lattices match, so it usually meets the face at many different sites. The work of adhesion is the work to part them, or twice the metal's surface energy if that is less. The contact angle follows from it by the Young–Dupré equation.", "method": "r²SCAN+rVV10 with PAW at 450 eV, in the DFT code. The learned potential PET-MAD searched for the face's reconstruction and the film's placing, and DFT relaxed the lowest that it found, with the ceramic's lower half held and the film's outer layers rigid. There is no dipole correction. Each material's crystal and surface energy, and an insulator's band edges, were calculated once beforehand, and aren't among this design's timed runs.", "check_against_measurements": {"summary": "The work of adhesion was compared with published wetting, mostly read at second hand (Harding 1970, Ogino 1973, Li 1992, Gladkikh 2015, and others). Nearly all is of liquid drops, whose works were divided by 0.78, the median ratio of the liquids' measured tensions to the calculated surface energies. On 46 pairs, changes were 0.73 J/m² off, against 0.84 for predicting none, but changes of substrate alone were no better than predicting none, and Fe, Co and Ni on silica came out about 1 J/m² too low. So the least change is supported only for a change of metal. A single contact angle, fitted to all pairs, does better, at 0.60. Pairs that reacted in the laboratory were left out, though some are allowed here, such as Ti on MgO. The angle was not scored, and the height and the barrier are unchecked. Three pairs that were found later, on Y₂O₃ and BaTiO₃, were missed by 0.4 to 0.6 J/m², and leave those figures nearly as they are. Only 16 of the listed crystals were compared, so the rest are unchecked, as are films of Sb, Bi and compounds.", "properties": {"work of adhesion": {"bar": "missed, with an error in a change of 0.73 J/m² where at most 0.45 was allowed, and 73% of signs right where 80% were needed", "least_change_taken_as_resolved": "0.8 J/m²"}}, "failed": {"a work of adhesion's change between two substrates": "an error in a change of 0.68 J/m², against a bar of 0.45 and 0.60 for predicting no change"}}, "warnings": ["There is no Hubbard U, and no spin unless the metal is a magnet, so electrons that pass to the oxide's cations are poorly described."], "work_of_adhesion_J_per_m2": 1.06, "work_to_part_J_per_m2": 1.06, "work_to_part_before_sides_relax_J_per_m2": 1.36, "work_to_part_by_PET_MAD_J_per_m2": 0.75, "given_back_as_sides_relax_J_per_m2": {"film": 0.04, "ceramic": 0.25}, "contact_angle_degrees": 118, "metal_surface_energy_J_per_m2": 2.02, "ceramic_surface_energy_mean_of_both_faces_J_per_m2": 1.35, "first_layer_above_highest_ceramic_atom_angstrom": 1.55, "first_layer_to_nearest_ceramic_atom": {"Cu–O": {"least_angstrom": 1.98, "mean_angstrom": 2.48, "film_atoms": 6, "film_atoms_near_the_least": 3, "near_means_within_angstrom": 0.35}, "Cu–Mg": {"least_angstrom": 2.97, "mean_angstrom": 3.32, "film_atoms": 6, "film_atoms_near_the_least": 4, "near_means_within_angstrom": 0.35}, "Cu–Ti": {"least_angstrom": 2.91, "mean_angstrom": 3.34, "film_atoms": 6, "film_atoms_near_the_least": 2, "near_means_within_angstrom": 0.35}}, "in_the_top_angstrom_of_a_cell_of_the_bare_face": "3 O and 1 Ti", "area_angstrom2": 37.5, "film_principal_strains": [0.0015, -0.0166], "angle_as_laid_between_film_shortest_in_plane_bond_and_face_shortest_repeat_degrees": 0.0, "k_mesh": [5, 4, 1], "electron_barrier_with_HSE06_edges_eV": 1.19, "ceramic_HSE06_gap_on_its_mesh_eV": 5.34, "barrier_range_over_the_middle_atoms_eV": 0.19, "barrier_definition": "The bulk's HSE06 conduction edge, lined up on the electrostatic potential at the slab's middle atoms, less the slab's r²SCAN+rVV10 Fermi level. The range is the span of those atoms' line-ups. That span is between single sites of a thin, relaxed slab, and isn't the mean's error. In 173 test designs the innermost atoms alone moved the mean by at most about 0.25 eV.", "bulk_HSE06_and_r2SCAN_edges_seconds_on_16_CPUs": 20, "crystals": ["MgTiO₃ is indexed in R-3, with a = 5.043 Å, c = 13.833 Å, as DFT relaxed it. It started from the Crystallography Open Database's entry 9003758, which PET-MAD relaxed first."], "structure_relaxed_by_PET_MAD": {"cell_angstrom": [[2.833, 4.172, 0.0], [-6.145, 4.172, 0.0], [0.0, 0.0, 28.504]], "elements": ["O", "O", "O", "Mg", "Ti", "Ti", "Mg", "O", "O", "O", "O", "O", "O", "Mg", "Ti", "Ti", "Mg", "O", "O", "O", "O", "O", "O", "Mg", "Ti", "Ti", "Mg", "O", "O", "O", "O", "O", "O", "Mg", "Ti", "Ti", "Mg", "O", "O", "O", "Cu", "Cu", "Cu", "Cu", "Cu", "Cu", "Cu", "Cu", "Cu", "Cu", "Cu", "Cu", "Cu", "Cu", "Cu", "Cu", "Cu", "Cu", "Cu", "Cu", "Cu", "Cu", "Cu", "Cu"], "positions_angstrom": [[-0.934, 2.451, 5.5], [-3.63, 3.218, 6.184], [1.459, 4.124, 6.15], [-5.586, 3.898, 6.618], [-2.428, 1.843, 6.478], [0.164, 3.041, 6.797], [-2.908, 4.89, 7.056], [-0.916, 4.713, 7.119], [-4.874, 5.633, 7.176], [-1.518, 2.239, 8.0], [-2.752, 6.767, 8.139], [0.715, 3.43, 8.873], [-3.309, 4.28, 8.94], [-1.298, 3.95, 9.203], [-4.438, 6.082, 9.178], [-1.737, 7.272, 9.631], [-1.51, 1.04, 9.638], [-5.668, 4.873, 9.895], [-0.72, 5.748, 9.95], [-3.394, 6.539, 10.678], [-1.357, 2.782, 10.856], [-4.026, 3.561, 11.616], [0.916, 4.452, 11.636], [-3.236, 8.292, 11.87], [-3.014, 2.039, 11.916], [-0.336, 3.269, 12.328], [-3.421, 5.367, 12.313], [-1.431, 5.014, 12.626], [0.684, 1.732, 12.68], [-1.99, 2.522, 13.432], [-3.241, 7.112, 13.546], [0.168, 3.712, 14.342], [-3.832, 4.608, 14.386], [-1.852, 4.31, 14.556], [1.216, 2.166, 14.622], [-2.252, 7.516, 15.038], [0.813, 5.458, 15.054], [-0.016, 1.052, 15.409], [-1.199, 6.04, 15.329], [-3.857, 6.915, 16.041], [-5.476, 11.393, 17.571], [-3.564, 9.837, 17.485], [-7.556, 12.659, 17.735], [-4.077, 13.483, 17.494], [-2.162, 11.948, 17.57], [-6.168, 14.755, 17.69], [-5.812, 13.059, 19.417], [-3.798, 11.654, 19.352], [-1.803, 10.246, 19.418], [-7.252, 10.943, 19.409], [-5.218, 9.564, 19.346], [-3.203, 8.173, 19.405], [-5.538, 11.304, 21.224], [-3.49, 9.913, 21.224], [-7.586, 12.694, 21.224], [-4.122, 13.39, 21.224], [-2.073, 11.999, 21.224], [-6.17, 14.781, 21.224], [-5.854, 13.042, 23.004], [-3.806, 11.651, 23.004], [-1.757, 10.26, 23.004], [-7.27, 10.956, 23.004], [-5.222, 9.565, 23.004], [-3.174, 8.174, 23.004]]}, "structure_relaxed_by_DFT": {"cell_angstrom": [[2.833, 4.172, 0.0], [-6.145, 4.172, 0.0], [0.0, 0.0, 28.504]], "elements": ["O", "O", "O", "Mg", "Ti", "Ti", "Mg", "O", "O", "O", "O", "O", "O", "Mg", "Ti", "Ti", "Mg", "O", "O", "O", "O", "O", "O", "Mg", "Ti", "Ti", "Mg", "O", "O", "O", "O", "O", "O", "Mg", "Ti", "Ti", "Mg", "O", "O", "O", "Cu", "Cu", "Cu", "Cu", "Cu", "Cu", "Cu", "Cu", "Cu", "Cu", "Cu", "Cu", "Cu", "Cu", "Cu", "Cu", "Cu", "Cu", "Cu", "Cu", "Cu", "Cu", "Cu", "Cu"], "positions_angstrom": [[-0.934, 2.451, 5.5], [-3.63, 3.218, 6.184], [1.459, 4.124, 6.15], [-5.586, 3.898, 6.618], [-2.428, 1.843, 6.478], [0.164, 3.041, 6.797], [-2.908, 4.89, 7.056], [-0.916, 4.713, 7.119], [-4.874, 5.633, 7.176], [-1.518, 2.239, 8.0], [-2.752, 6.767, 8.139], [0.715, 3.43, 8.873], [-3.309, 4.28, 8.94], [-1.298, 3.95, 9.203], [-4.438, 6.082, 9.178], [-1.737, 7.272, 9.631], [-1.51, 1.04, 9.638], [-5.668, 4.873, 9.895], [-0.72, 5.748, 9.95], [-3.394, 6.539, 10.678], [-1.357, 2.782, 10.856], [-4.023, 3.57, 11.588], [0.918, 4.457, 11.611], [-3.236, 8.294, 11.891], [-3.004, 2.047, 11.927], [-0.326, 3.275, 12.336], [-3.415, 5.368, 12.332], [-1.426, 5.025, 12.615], [0.684, 1.739, 12.653], [-1.982, 2.527, 13.422], [-3.242, 7.126, 13.536], [0.182, 3.728, 14.313], [-3.818, 4.619, 14.336], [-1.839, 4.323, 14.569], [1.24, 2.175, 14.61], [-2.223, 7.53, 15.037], [0.825, 5.467, 15.067], [0.01, 1.068, 15.414], [-1.18, 6.06, 15.289], [-3.847, 6.906, 16.025], [-5.535, 11.356, 17.55], [-3.579, 9.864, 17.477], [-7.569, 12.681, 17.704], [-4.102, 13.4, 17.527], [-2.135, 11.954, 17.548], [-6.139, 14.756, 17.65], [-5.832, 13.05, 19.38], [-3.808, 11.636, 19.319], [-1.793, 10.256, 19.375], [-7.264, 10.946, 19.378], [-5.228, 9.548, 19.32], [-3.201, 8.176, 19.366], [-5.544, 11.3, 21.169], [-3.496, 9.909, 21.169], [-7.593, 12.691, 21.169], [-4.128, 13.386, 21.169], [-2.079, 11.995, 21.169], [-6.176, 14.777, 21.169], [-5.86, 13.038, 22.95], [-3.812, 11.648, 22.95], [-1.763, 10.257, 22.95], [-7.277, 10.952, 22.95], [-5.228, 9.561, 22.95], [-3.18, 8.171, 22.95]]}, "run_times": ["search of a film's placings with PET-MAD (64 atoms): 72 s on 16 vCPUs (AMD EPYC).", "r²SCAN+rVV10 relaxation of a slab, 5 runs (24 to 64 atoms): 36 to 167 s each on 16 vCPUs (AMD EPYC, Intel Xeon).", "r²SCAN+rVV10 levels of a slab (64 atoms): 60 s on 16 vCPUs (AMD EPYC)."]}